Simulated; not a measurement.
{"material": "amorphous SiO₂/largely crystalline HfO₂ with an oxide layer of 50% Li and 50% Sn, at 3.6×10¹⁴ cations/cm²", "family": "thinner and thicker dipole layers between amorphous silica and largely crystalline hafnia", "design": {"dopant": "Sn", "codopant": "Li", "share": 50, "cations": 4}, "added_cations_1e14_per_cm2": {"Li": 1.81, "Sn": 1.81}, "method": "Learned potentials made this structure. NEP89 quenched the two films, and PET-MAD relaxed them, and then, with every mass set to 25 u, melted the middle of the stack at 5000 K, held it at 3200 K for 4.5 ps, cooled it to 1400 K in 9 ps and then to 100 K, and relaxed it. r²SCAN at 500 eV (PAW, Γ point, dipole correction) then relaxed it for up to 12 steps, towards 0.12 eV/Å. Atoms tagged 0 stayed where the potentials put them, and those tagged 2 moved as one body. The undoped stacks' and crystalline oxides' values were calculated beforehand in the DFT code, with the same PAW files. A threshold shift is the vacuum step of a blank, which is the same stack with a layer of HfO₂, less this stack's. The blank's layer has as many cations as this one. What HSE06 adds to the blank is taken from a blank with eight. No cell was tested for whether bonds still join the silica to the hafnia.", "check_against_measurements": "At this dose the method failed its check. With La, Al and Y, mean shifts from the blank were 0.165 V off, where predicting no shift gives 0.166, though the three came out in the measured order. From the stack with no layer, which wasn't the check's zero, they were 0.05 V off. The measured values were interpolated or scaled from other doses, and the other elements and quantities are unchecked at this one. No measured shift was compared for Li. No measured shift was compared for Sn.", "limits": "There is no silicon channel, gate metal or fixed charge, and the layer was put at the interface by hand. The potentials have no explicit long-range electrostatics. PET-MAD's energies favour large dipoles more than r²SCAN's do, so it probably exaggerates differences between layers. The slab's free faces can set its gap. The melt's height is fixed by an assumed volume for each oxide, which the added thickness mostly repeats.", "note": "This is one small glass. Its step scatters from glass to glass by 0.6 to 1.2 V, depending on the layer, so only the mean of many is a prediction. A state's shares are as the DFT code divides it among the atoms, and another division would give other shares.", "zero_of_the_shifts": "The blank only adds HfO₂ to HfO₂, which should shift nothing, yet its vacuum step lies 0.21 ± 0.05 V from that of the stack with no layer, for an unknown cause. So the zero of these shifts is unsure by about that much, and those from the blank were mostly more negative than the measured ones.", "threshold_shift_of_all_cells_V": {"mean": -0.306, "standard_error": 0.077, "cells": 124, "mean_from_the_stack_with_no_layer": -0.094}, "r2SCAN": {"vacuum_step_hafnia_less_silica_eV": -1.173, "slab_gap_eV": 3.97, "highest_filled_state_shares": {"O": 0.94, "Si": 0.0, "Hf": 0.04, "Li": 0.0, "Sn": 0.01}, "lowest_empty_state_shares": {"O": 0.59, "Si": 0.05, "Hf": 0.05, "Li": 0.02, "Sn": 0.29}, "threshold_shift_V": -0.201, "largest_force_left_eV_per_angstrom": 0.114, "dopants": {"Li": {"effective_coordination_number": 3.3, "oxygen_bond_angstrom": 2.022, "share_of_its_oxygens_on_Si": 0.5, "share_of_its_oxygens_on_Hf": 0.75}, "Sn": {"effective_coordination_number": 4.01, "oxygen_bond_angstrom": 1.956, "share_of_its_oxygens_on_Si": 0.62, "share_of_its_oxygens_on_Hf": 0.38}}, "Si_O_Si_bridges": 43, "oxygens_on_one_Si": 10, "O_O_bonds": 0}, "structure_from_the_learned_potentials": {"cell_angstrom": [10.5, 10.5, 27.0], "elements": "O O O O Si O Si O O O O O Si O O Si Si Si O Si Si O O O Si O Si O O Si O O O Si O O O O O Si Si O O Si O O O O O Si Si O O O O O O Si Si O Si O O O Si Si O O Si O O Si O Hf Hf O O O O O O O O O O O O Hf O O Hf Hf O O O Hf Hf O O Hf O Hf Hf O Hf Hf Hf Hf O O Hf O Hf O O O O O O O O O O Hf O O O O Hf Hf Hf Hf O O O O Hf O Hf O O Hf O O O Li Sn O Sn O Li O O", "tags": "010011110010000101000110111100010010000011101100100010111111000110101101212112222211122112221222111211121121112222121111211121222112122222212111111111111", "positions_angstrom": [[7.958, 3.794, 7.436], [5.961, 8.401, 9.836], [5.118, 6.359, 5.136], [9.864, 5.05, 5.885], [2.961, 9.607, 9.376], [0.909, 2.758, 9.624], [3.434, 4.983, 10.548], [6.513, 2.093, 11.854], [9.252, 0.925, 7.587], [0.346, 1.408, 5.454], [2.142, 5.483, 11.435], [6.62, 9.999, 7.449], [1.799, 3.466, 8.398], [5.679, 4.941, 7.224], [5.818, 0.955, 5.276], [9.61, 7.922, 12.052], [1.825, 1.175, 6.131], [4.7, 7.691, 10.638], [1.164, 7.209, 6.342], [4.845, 2.131, 5.827], [5.746, 4.946, 5.592], [6.433, 4.026, 9.494], [8.478, 3.519, 10.853], [1.703, 10.051, 6.137], [1.02, 1.265, 10.256], [3.372, 8.65, 10.638], [6.736, 6.934, 12.651], [6.897, 5.39, 11.902], [5.318, 7.782, 7.465], [0.31, 5.913, 6.916], [3.46, 8.271, 5.79], [4.41, 4.176, 11.496], [8.858, 8.914, 8.616], [5.643, 9.071, 8.398], [4.806, 9.07, 16.185], [2.117, 8.838, 8.216], [7.311, 4.863, 5.127], [4.976, 3.59, 5.075], [1.847, 2.175, 7.419], [2.095, 8.552, 6.617], [9.156, 7.359, 9.198], [10.113, 9.405, 12.479], [7.959, 0.916, 9.901], [9.296, 1.217, 5.957], [5.286, 7.488, 12.123], [3.068, 4.059, 9.234], [4.357, 10.012, 8.716], [9.771, 6.56, 7.942], [8.088, 6.175, 9.727], [6.4, 3.652, 7.908], [5.002, 7.804, 5.865], [8.697, 2.614, 5.381], [10.063, 7.664, 10.499], [8.28, 0.032, 5.408], [10.394, 0.212, 9.778], [8.957, 1.296, 12.348], [4.236, 6.296, 9.98], [9.019, 0.062, 8.944], [7.987, 1.949, 11.215], [7.219, 2.156, 16.328], [6.719, 10.214, 5.812], [3.318, 1.574, 5.554], [5.481, 2.404, 7.337], [0.967, 1.279, 11.891], [10.303, 0.493, 12.805], [8.514, 4.124, 5.939], [2.39, 0.516, 9.865], [6.064, 8.851, 5.187], [7.533, 4.81, 10.438], [5.045, 0.704, 14.935], [1.253, 4.799, 7.649], [4.031, 1.933, 14.991], [6.303, 2.342, 20.101], [8.99, 9.411, 17.787], [7.768, 2.339, 21.494], [0.358, 0.708, 14.281], [10.255, 4.133, 18.231], [1.05, 5.842, 20.104], [1.05, 9.346, 20.101], [1.053, 2.345, 20.111], [9.026, 9.355, 19.903], [3.814, 7.596, 21.86], [2.248, 9.415, 16.058], [4.634, 2.838, 16.227], [4.879, 5.776, 16.222], [6.62, 4.087, 21.923], [3.777, 9.356, 19.905], [0.912, 0.532, 16.278], [2.388, 0.627, 17.916], [3.812, 4.094, 21.871], [5.19, 7.59, 20.394], [7.773, 5.839, 21.493], [6.407, 4.108, 14.49], [1.375, 7.595, 21.913], [9.028, 2.343, 19.912], [5.184, 0.592, 20.393], [6.263, 4.146, 16.499], [10.256, 9.261, 16.232], [10.346, 2.398, 16.346], [10.434, 0.595, 20.396], [7.745, 0.528, 18.089], [6.05, 7.453, 16.117], [3.512, 9.311, 17.746], [6.626, 7.59, 21.919], [3.599, 5.827, 17.775], [6.276, 0.341, 16.595], [7.773, 9.344, 21.49], [3.49, 2.322, 17.864], [7.362, 6.149, 16.831], [10.243, 0.548, 18.15], [2.522, 5.842, 21.49], [6.3, 9.341, 20.104], [2.521, 2.343, 21.498], [9.06, 4.094, 21.867], [2.35, 3.902, 17.789], [1.368, 0.592, 21.922], [7.378, 9.065, 16.547], [2.214, 5.817, 16.296], [2.332, 7.653, 17.915], [7.769, 4.01, 17.915], [9.06, 0.591, 21.868], [10.218, 5.889, 16.197], [4.943, 4.127, 18.287], [9.008, 5.72, 17.829], [6.617, 0.592, 21.919], [10.177, 6.702, 12.925], [3.81, 0.595, 21.867], [1.372, 4.096, 21.925], [10.438, 7.595, 20.391], [8.801, 2.278, 17.727], [1.156, 7.609, 16.213], [10.436, 4.092, 20.399], [9.887, 7.58, 18.262], [9.027, 5.845, 19.907], [9.064, 7.596, 21.86], [3.78, 5.84, 19.907], [2.521, 9.347, 21.488], [3.777, 2.347, 19.912], [5.185, 4.088, 20.398], [4.922, 7.54, 18.234], [6.301, 5.838, 20.108], [0.914, 4.225, 16.319], [6.572, 7.06, 14.234], [4.965, 0.576, 18.123], [1.986, 7.485, 14.318], [1.751, 2.492, 13.53], [1.447, 5.911, 13.242], [1.202, 4.234, 14.249], [5.588, 3.504, 12.854], [2.517, 1.805, 15.617], [3.434, 8.995, 14.656], [7.978, 7.843, 12.142], [3.89, 2.676, 13.584]]}, "structure_after_r2SCAN": {"cell_angstrom": [10.5, 10.5, 27.0], "elements": "O O O O Si O Si O O O O O Si O O Si Si Si O Si Si O O O Si O Si O O Si O O O Si O O O O O Si Si O O Si O O O O O Si Si O O O O O O Si Si O Si O O O Si Si O O Si O O Si O Hf Hf O O O O O O O O O O O O Hf O O Hf Hf O O O Hf Hf O O Hf O Hf Hf O Hf Hf Hf Hf O O Hf O Hf O O O O O O O O O O Hf O O O O Hf Hf Hf Hf O O O O Hf O Hf O O Hf O O O Li Sn O Sn O Li O O", "tags": "010011110010000101000110111100010010000011101100100010111111000110101101212112222211122112221222111211121121112222121111211121222112122222212111111111111", "positions_angstrom": [[7.958, 3.794, 7.436], [5.953, 8.365, 9.82], [5.118, 6.359, 5.136], [9.864, 5.05, 5.885], [2.97, 9.591, 9.38], [0.919, 2.752, 9.628], [3.405, 4.941, 10.496], [6.507, 1.995, 11.692], [9.252, 0.925, 7.587], [0.346, 1.408, 5.454], [2.015, 5.392, 11.232], [6.62, 9.999, 7.449], [1.799, 3.466, 8.398], [5.679, 4.941, 7.224], [5.818, 0.955, 5.276], [9.581, 7.766, 12.009], [1.825, 1.175, 6.131], [4.695, 7.639, 10.611], [1.164, 7.209, 6.342], [4.845, 2.131, 5.827], [5.746, 4.946, 5.592], [6.41, 3.969, 9.491], [8.515, 3.442, 10.779], [1.703, 10.051, 6.137], [1.04, 1.24, 10.219], [3.379, 8.615, 10.623], [6.723, 6.768, 12.566], [6.888, 5.26, 11.818], [5.318, 7.782, 7.465], [0.31, 5.913, 6.916], [3.46, 8.271, 5.79], [4.284, 4.218, 11.608], [8.858, 8.914, 8.616], [5.643, 9.071, 8.398], [4.892, 8.603, 15.979], [2.117, 8.838, 8.216], [7.311, 4.863, 5.127], [4.976, 3.59, 5.075], [1.847, 2.175, 7.419], [2.095, 8.552, 6.617], [9.121, 7.334, 9.177], [10.059, 9.27, 12.358], [7.977, 0.846, 9.862], [9.296, 1.217, 5.957], [5.282, 7.384, 12.086], [3.122, 3.99, 9.184], [4.357, 10.012, 8.716], [9.771, 6.56, 7.942], [8.058, 6.119, 9.666], [6.4, 3.652, 7.908], [5.002, 7.804, 5.865], [8.697, 2.614, 5.381], [10.049, 7.555, 10.461], [8.28, 0.032, 5.408], [10.439, 0.184, 9.71], [8.956, 1.201, 12.301], [4.217, 6.251, 9.944], [9.043, 0.036, 8.921], [8.012, 1.878, 11.156], [7.359, 1.655, 16.112], [6.719, 10.214, 5.812], [3.318, 1.574, 5.554], [5.481, 2.404, 7.337], [0.953, 1.177, 11.844], [10.286, 0.339, 12.708], [8.514, 4.124, 5.939], [2.423, 0.517, 9.849], [6.064, 8.851, 5.187], [7.557, 4.733, 10.384], [5.223, 0.216, 14.666], [1.253, 4.799, 7.649], [4.187, 1.422, 14.751], [6.453, 1.805, 19.876], [9.105, 8.895, 17.569], [7.917, 1.802, 21.268], [0.401, 0.39, 14.163], [10.405, 3.653, 18.012], [1.2, 5.305, 19.879], [1.2, 8.809, 19.876], [1.202, 1.808, 19.885], [9.175, 8.818, 19.678], [3.964, 7.059, 21.635], [2.326, 8.89, 15.9], [4.783, 2.319, 15.993], [4.949, 5.252, 16.037], [6.77, 3.55, 21.698], [3.927, 8.819, 19.679], [1.028, 0.03, 16.086], [2.516, 0.127, 17.729], [3.962, 3.557, 21.645], [5.34, 7.053, 20.169], [7.922, 5.302, 21.267], [6.543, 3.736, 14.327], [1.525, 7.058, 21.688], [9.178, 1.806, 19.686], [5.334, 0.055, 20.168], [6.392, 3.646, 16.323], [10.333, 8.79, 15.995], [10.488, 1.904, 16.189], [10.584, 0.058, 20.17], [7.876, 0.016, 17.856], [6.106, 6.957, 16.038], [3.619, 8.818, 17.544], [6.775, 7.053, 21.694], [3.68, 5.28, 17.566], [6.403, -0.17, 16.357], [7.922, 8.807, 21.264], [3.646, 1.796, 17.634], [7.445, 5.622, 16.662], [10.373, 0.016, 17.943], [2.672, 5.305, 21.264], [6.449, 8.804, 19.879], [2.671, 1.806, 21.273], [9.21, 3.557, 21.642], [2.495, 3.366, 17.529], [1.518, 0.055, 21.697], [7.466, 8.532, 16.398], [2.273, 5.328, 16.125], [2.476, 7.135, 17.746], [7.915, 3.487, 17.721], [9.209, 0.054, 21.643], [10.282, 5.364, 15.954], [5.079, 3.581, 18.072], [9.121, 5.203, 17.61], [6.767, 0.055, 21.694], [10.121, 6.504, 12.844], [3.96, 0.058, 21.641], [1.521, 3.559, 21.7], [10.587, 7.058, 20.166], [8.927, 1.759, 17.515], [1.212, 7.11, 16.107], [10.586, 3.554, 20.174], [10.081, 7.06, 17.998], [9.177, 5.308, 19.682], [9.214, 7.059, 21.635], [3.929, 5.303, 19.682], [2.671, 8.81, 21.263], [3.927, 1.81, 19.687], [5.334, 3.551, 20.173], [5.067, 7.02, 18.022], [6.451, 5.301, 19.883], [1.008, 3.731, 16.101], [6.581, 6.701, 14.135], [5.106, 0.06, 17.897], [2.005, 7.018, 14.188], [1.903, 2.134, 13.361], [1.335, 5.558, 13.072], [1.228, 3.827, 14.007], [5.557, 3.322, 12.741], [2.684, 1.238, 15.386], [3.491, 8.428, 14.472], [7.95, 7.713, 12.096], [3.99, 2.249, 13.39]]}, "run_times": ["melt and quench of 2 cells with the learned potential PET-MAD, 64 runs (153 atoms): 2,410 to 6,810 s each on 4 vCPUs (AMD EPYC, Intel Xeon).", "r²SCAN relaxation, 128 runs (153 atoms): 100 to 807 s each on 16 vCPUs (AMD EPYC, Intel Xeon).", "HSE06 single point, 4 runs (153 atoms): 536 to 932 s each on 16 vCPUs (AMD EPYC, Intel Xeon)."]}